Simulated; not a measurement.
{"formula": "Pt2S3", "space_group": "R-3m", "property": "relaxed structure and formation energy", "method": {"name": "r²SCAN+rVV10", "program": "dft", "known_error": "On layered crystals in our tests, it missed measured formation enthalpies by 0.08 eV per atom and volumes by 1.9% on average. Its competing phases and elements may have used any of our builds. Put on one zero, their energies agreed within 0.13 meV per atom in nine of ten, but about one magnetic run in fifty ended in another state."}, "notes": ["The values with spin–orbit coupling rest on a further run, with no atom moved. All the others leave it out.", "The hull is built from a list of measured and predicted phases of these elements, in the same method. Most of those were relaxed by a learned potential and then loosely by DFT, which in a few left the potential's cell as it was.", "In our tests the cohesive energies of 22 transition metals missed by 0.4 eV per atom on average, and a compound carries its elements' errors in proportion.", "The states at the Fermi level are averaged over about 0.1 eV.", "A label such as Pt1 counts that element's sites, in the structure's order.", "The formation energy is relative to fcc Pt and orthorhombic S₈."], "values": {"formation_energy_eV_per_atom": -0.396, "energy_above_hull_meV_per_atom": 77, "cohesive_energy_eV_per_atom": 4.69, "band_gap_eV": 0.0, "states_at_fermi_level_per_eV_per_atom": 0.21, "unenhanced_sommerfeld_coefficient_mJ_per_K2_per_mol_of_atoms": 0.49, "density_g_per_cm3": 8.99, "volume_Å3_per_atom": 17.98, "magnetic_order": "none", "formation_energy_with_spin_orbit_eV_per_atom": -0.396, "band_gap_with_spin_orbit_eV": 0.0, "states_at_fermi_level_with_spin_orbit_per_eV_per_atom": 0.21, "dimensions_of_bonding": 2, "is_polar": false, "nearest_neighbours_Å": {"Pt–S": 2.31}, "neighbours": {"Pt1": "6 S (3 at 2.39 and 3 at 2.40 Å) [PtS₆ octahedron, angles 83 to 97°]", "Pt2": "3 S at 2.31 Å and 3 Pt at 2.69 Å", "S1": "3 Pt at 2.40 Å", "S2": "3 Pt at 2.39 Å", "S3": "3 Pt at 2.31 Å"}, "lowest_mixture_of_other_formulas": [{"formula": "PtS2", "space_group": "P-3m1", "share_of_atoms": 0.6, "formation_energy_eV_per_atom": -0.444, "structure_is_from": "the Materials Project"}, {"formula": "PtS", "space_group": "P4_2/mmc", "share_of_atoms": 0.4, "formation_energy_eV_per_atom": -0.518, "structure_is_from": "the Materials Project"}], "energy_above_that_mixture_meV_per_atom": 77}, "structure": {"cell": {"a": 3.574, "c": 48.754}, "sites": [["Pt", "6c", 0, 0, 0.0514], ["Pt", "6c", 0, 0, 0.149], ["S", "6c", 0, 0, 0.2569], ["S", "6c", 0, 0, 0.3599], ["S", "6c", 0, 0, 0.4611]], "relaxed_in": "r²SCAN+rVV10", "before_relaxation": {"source": "a guess, made by putting other elements into another crystal's structure, and relaxing or resizing it with learned potentials", "space_group": "C2/m", "cell": {"a": 6.21, "b": 3.582, "c": 17.911, "beta": 97.06}, "sites": [["Pt", "4i", 0.0443, 0, 0.167], ["Pt", "4i", 0.1494, 0, 0.4515], ["S", "4i", 0.2646, 0, 0.7649], ["S", "4i", 0.3533, 0, 0.0983], ["S", "4i", 0.4612, 0, 0.3914]]}}, "notes_on_the_results": {"notes": ["DFT reaches this structure both by itself and after a learned potential has taken the relaxation's first steps. No distortion of lower symmetry was looked for, except any that an order of spins or orbitals brings, so the crystal may be unstable against one.", "The crystal's relaxation began in space group C2/m with 10 atoms in the primitive cell, and ended within 0.03 Å of the higher symmetry of space group R-3m.", "Through its 6 S, Pt1 shares edges with 6 Pt. Through its 3 S, Pt2 shares corners with 6 Pt (Pt–S–Pt 101°).", "The strongest bonds, judged by their lengths, form layers, and the shortest contact between those is S–S at 3.25 Å.", "No other structure of this formula was found to lie lower.", "No lower state came from starting with parallel spins.", "Its electrons could fill whole bands, but these overlap the next by at least 1.66 eV."]}, "run_times": {"relaxation_and_ground_state": ["The learned potential PET-MAD, first guess at the structure, which DFT may not use (10 atoms): 12 s on 4 vCPUs (Intel Xeon).", "r²SCAN+rVV10 single point, 3 runs (10 atoms): from 11 s (200 k-points, light settings) to 15 s (60 k-points, spin-polarised) on 4 vCPUs (AMD EPYC), summing to 41 s.", "r²SCAN+rVV10 single point, 2 runs (10 atoms, 200 k-points, spin-polarised, light settings): 5 to 7 s each on 16 vCPUs (AMD EPYC).", "r²SCAN+rVV10 relaxation, 4 runs (10 atoms): from 5 s (96 k-points, 2 steps) to 12 s (216 k-points, 8 steps) on 16 vCPUs (AMD EPYC), summing to 33 s.", "r²SCAN+rVV10 single point with band energies (10 atoms, 288 k-points, bands at 327 k-points): 14 s on 16 vCPUs (AMD EPYC).", "r²SCAN+rVV10 single point with density of states (10 atoms, 128 k-points, 1,024-point k-mesh for the density of states): 9 s on 16 vCPUs (AMD EPYC).", "r²SCAN+rVV10+SOC single point with density of states (10 atoms, 128 k-points, 1,024-point k-mesh for the density of states): 28 s on 16 vCPUs (AMD EPYC).", "Together these used 29 vCPU-minutes."]}}